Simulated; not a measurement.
{"formula": "Ni2GaTe3", "space_group": "P-3m1", "property": "optical response and colour of a metal", "method": {"name": "r²SCAN+rVV10", "program": "dft", "known_error": "In our tests on 21 metals, its reflectance near 633 nm missed the measured one by 4 percentage points in the median, but by 19 to 28 in copper, TiN and AuAl₂, and in an earlier test by 38 in VN."}, "notes": ["The spectrum is that of independent particles, without local fields or spin–orbit coupling. The free electrons' damping isn't calculated, but taken as 0.1 eV. The transitions between bands are smeared by 0.1 eV, and their lifetimes, which would smooth peaks and dips, are left out.", "A reflectance is a flat surface's at normal incidence, and the colour is that of its mirror reflection in daylight. They and ε are means over polarisations. The film is free-standing and has that mean ε, and the sunlight is AM1.5G. The sphere is far smaller than the wavelength, and a value for a range is a mean over photon energy.", "Local fields would change ε most for light polarised perpendicular to its layers.", "The lowest plasmon is taken as the first energy at which ε₁ rises through zero with an ε₂ under 2, or under 5 if that zero is sharp. The strongest peak of energy loss can lie far higher. Over 8 eV ε₁ often grazes zero, so the plasmon can be many eV wide, and another zero could have counted. Its energy hasn't been tested against measurement."], "values": {"unscreened_plasma_energy_of_free_electrons_eV": 3.28, "least_unscreened_plasma_energy_over_polarisations_eV": 2.56, "polarisation_of_plasmon_and_onset": "across c", "lowest_plasmon_eV": 17.51, "interband_onset_eV": null, "reflectance_percent": {"450 nm": 52, "550 nm": 60, "633 nm": 64, "650 nm": 64}, "permittivity_at_633_nm": {"ε1": -8.6, "ε2": 22}, "interband_ε2": {"0.5 eV": 59, "0.75 eV": 43, "1 eV": 50, "1.25 eV": 47, "1.5 eV": 35, "2 eV": 21, "3 eV": 12, "5 eV": 6.6}, "plasmonic_quality_−ε1/ε2_at_633_nm": 0.39, "colour_CIELAB": {"L*": 82, "a*": 0, "b*": 7, "C*": 7}, "sunlight_absorbed_by_an_opaque_piece_percent": 38, "daylight_through_a_10_nm_film_percent": 24, "width_of_hyperbolic_range_eV": 0.0, "absorption_of_a_small_sphere_in_water_um2_per_um3": {"400 to 700 nm": 17, "700 to 1350 nm": 3.8}, "mean_interband_ε2_from_800_to_2500_nm": 46}, "structure": {"cell": {"a": 7.553, "c": 5.236}, "sites": [["Ni", "1a", 0, 0, 0], ["Ni", "3e", 0.5, 0, 0], ["Ga", "2d", "1/3", "2/3", 0.2453], ["Te", "6i", 0.1711, 0.8289, 0.7555]], "relaxed_in": "r²SCAN+rVV10", "starting_structure": "a calculated one from the Alexandria database"}, "ground_state": {"method": "r²SCAN+rVV10", "program": "dft", "energy_above_hull_meV_per_atom": 95, "magnetic_order": "none"}, "notes_on_the_results": {"notes": ["The free electrons' plasma energy is 3.28 eV (3.6 across c and 2.6 along c). The plasmon is given for light polarised across c, where the crystal conducts best. That polarisation's ε₁ first rises through zero at 0.66 eV, but with an ε₂ of 53 that is too damped to count as a plasmon. The lowest zero that is sharp, or has little loss, is the plasmon at 17.51 eV.", "For light polarised across c, the ε₂ of the transitions between bands is already over 1 at 0.3 eV, the lowest energy that is looked at, so no onset is given. A clear window, in which it stays under 1 just above the plasmon, is looked for only where the plasmon lies under 5 eV.", "At 633 nm, depending on the polarisation, it reflects 67% across c and 57% along c, a contrast of 9 points by the unrounded values.", "The absorption of a small sphere of it in water has no strong, clear peak between 0.5 and 5 eV, but rises to 81 μm² per μm³ by 5 eV. The sphere's plasmon needs ε₁ near −3.5 and a small ε₂.", "From 2.57 eV to 3.43 eV, ε₁ is negative for one polarisation and positive for another, and that is the widest of several such stretches. But to count as hyperbolic it has to be larger in size than ε₂ in both, and no such range is 0.05 eV wide. Within that stretch it comes nearest at 2.96 eV, where ε is −3.7 + 11i across c and 1.6 + 13i along c."]}, "run_times": {"this_property": ["r²SCAN+rVV10 single point with independent-particle optics (12 atoms, 243 k-points, 192 bands, k·p interpolation between the k-points): 3.4 min on 4 vCPUs (Intel Xeon)."]}}